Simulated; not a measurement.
{"formula": "HfIrAs", "space_group": "F-43m", "property": "Bader charges", "method": {"name": "r²SCAN, with Bader's analysis of the density", "program": "our DFT code", "known_error": "In our tests on over 100 crystals, our DFT code's and VASP's mean charges of an element differed by 0.01 e in the median, and by about 0.3 e at most, in perchlorates, where our DFT code's match a calculation with all the electrons."}, "notes": ["A Bader charge is not an oxidation state: in a salt it's usually smaller, and in an alloy it also counts how the atoms share the space.", "Our own script averages the atoms' charges, and gives any maximum of the density on a bond between two like atoms of a non-metal or metalloid to those atoms.", "Electrons between the atoms, as in an electride, count as an atom's unless the density has a maximum there.", "The values leave out spin–orbit coupling."], "caution": "The crystal's structure or ground state is in some doubt; see the notes after the results.", "values": {"mean_charges_e": {"Hf": 1.8, "Ir": -1.39, "As": -0.41}, "mean_basin_volumes_Å3": {"Hf": 13.7, "Ir": 22.7, "As": 20.2}}, "structure": {"cell": {"a": 6.098}, "sites": [["Hf", "4a", 0, 0, 0], ["Ir", "4c", 0.25, 0.25, 0.25], ["As", "4b", 0.5, 0.5, 0.5]], "relaxed_in": "r²SCAN", "starting_structure": "a calculated one from the Alexandria database"}, "ground_state": {"method": "r²SCAN", "program": "our DFT code", "energy_above_hull_meV_per_atom": 0, "magnetic_order": "none"}, "notes_on_the_results": {"notes": ["The remaining notes are on the crystal's structure and ground state.", "The ground state's bands, in r²SCAN, touch or overlap only slightly, and that functional can close a real gap."]}, "run_times": {"this_property": ["Our DFT code, r²SCAN single point with Bader charges (3 atoms, 16×16×16 k-mesh): 13 s on 4 vCPUs (AMD EPYC)."]}}